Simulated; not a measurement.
{"formula": "CaRhSi", "space_group": "P2_1/c", "property": "plasma frequency and Fermi velocity", "method": {"name": "r²SCAN", "program": "The DFT code and BoltzTraP2 26.3.1", "known_error": "In our tests on 28 metals, its plasma frequencies missed the measured ones by 13% in the median and were mostly too high, most of all in the magnets Fe and FeSn, at 1.7 and 2.6 times the measured."}, "notes": ["BoltzTraP2 interpolated the bands from 1854 irreducible k-points. The sums over the Fermi surface are at 300 K, without spin–orbit coupling. The plasma frequency is Drude's, unscreened. All electrons are taken to have one mean free path λ, which isn't calculated. Correlations that make electrons heavier are left out."], "caution": "The crystal's structure or ground state is in some doubt; see the notes after the results.", "structure": {"cell": {"a": 5.827, "b": 5.694, "c": 7.593, "beta": 114.38}, "sites": [["Ca", "4e", 0.2007, 0.1303, 0.3855], ["Rh", "4e", 0.3927, 0.6118, 0.3068], ["Si", "4e", 0.2378, 0.6269, 0.5437]], "relaxed_in": "r²SCAN", "starting_structure": "a calculated one from the Alexandria database"}, "values": {"plasma_frequency_eV": 2.52, "rms_fermi_velocity_1e5_m_per_s": 3.91, "resistivity_times_mean_free_path_1e-16_ohm_m2": 32.4, "lowest_plasma_frequency_eV": 1.77, "highest_plasma_frequency_eV": 2.91, "resistivity_times_mean_free_path_along_best_axis_1e-16_ohm_m2": 25.1, "resistivity_times_mean_free_path_along_worst_axis_1e-16_ohm_m2": 58.4}, "ground_state": {"method": "r²SCAN", "program": "dft", "energy_above_hull_meV_per_atom": 50, "magnetic_order": "none"}, "notes_on_the_results": {"notes": ["The plasma frequency is 2.91 eV along b, 2.72 at 14° from [10−1] and 1.77 at 2° from [101], with a root mean square of 2.52. On their own k-mesh, these sums have 0.30 states per eV and atom at the Fermi level.", "The resistivity times λ is 25.1 × 10⁻¹⁶ Ω m² along b, 28.1 at 17° from [10−1] and 58.4 along [101], with a harmonic mean of 32.4.", "The remaining notes are on the crystal's structure and ground state.", "Another structure of this formula, one built by analogy with a form of CaCoSi, in space group P4/nmm, lies 38 meV per atom below the crystal."]}, "run_times": {"this_property": ["r²SCAN single point with band energies, 8 runs (12 atoms, 210 k-points): from 21 s (bands at 104 k-points) to 48 s (bands at 927 k-points) on 16 vCPUs (Intel Xeon), summing to 4.1 min.", "BoltzTraP2, band interpolation and Boltzmann transport, 4 runs (12 atoms, 5 bands): from 3 s (104 irreducible k-points) to 11 s (1,854 irreducible k-points) on 4 vCPUs (Intel Xeon), summing to 20 s.", "Together these used 67 vCPU-minutes."]}}